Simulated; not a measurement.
{"formula": "NiCoCrO4", "space_group": "P4_1", "property": "relaxed structure and formation energy", "method": {"name": "r²SCAN+U (U = 2.4 eV on Ni, 2.3 eV on Co and 1 eV on Cr)", "program": "dft", "known_error": "On oxides and halides with a U in our tests, it missed measured formation enthalpies by 0.03 eV per atom and volumes by 1% on average. Its competing phases and elements may have used any of our builds. Put on one zero, their energies agreed within 0.13 meV per atom in nine of ten, but about one magnetic run in fifty ended in another state."}, "notes": ["A learned potential took the relaxation's first steps, and DFT finished it. No distortion of lower symmetry was looked for, except any that an order of spins or orbitals brings, so the crystal may be unstable against one.", "The hull is built from a list of measured and predicted phases of these elements, in the same method. Most of those were relaxed by a learned potential and then loosely by DFT, which in a few left the potential's cell as it was.", "The energies of the metals with a U, and of O₂, F₂ and Cl₂, each have a shift that is fitted to measured formation enthalpies.", "A label such as O1 counts that element's sites, in the structure's order.", "The formation energy is relative to Ni's fitted energy, Co's fitted energy, Cr's fitted energy and O₂'s fitted energy.", "Our list of phases has no other structure of this formula, so none was compared.", "In our tests on oxides, the gap in r²SCAN with a U missed measured ones by 0.5 eV on average, and was about as often too wide as too narrow.", "r²SCAN+U can choose the wrong magnetic order, or give one to a crystal that really has none.", "With a U, an order of the d orbitals can distort a crystal far more than it really does."], "caution": "Some of these results are doubtful; see the notes after them.", "values": {"formation_energy_eV_per_atom": -1.615, "energy_above_hull_meV_per_atom": 49, "band_gap_eV": 1.91, "gap_is_direct": false, "least_direct_gap_eV": 1.93, "density_g_per_cm3": 5.65, "volume_Å3_per_atom": 9.82, "magnetic_order": "ferrimagnetic", "kind_of_order_is_decided_in_this_method": true, "net_moment_μB_per_formula_unit": 1.0, "dimensions_of_bonding": 3, "is_polar": true, "nearest_neighbours_Å": {"Co–O": 1.89, "Ni–O": 1.95, "Cr–O": 1.96}, "neighbours": {"Ni": "4 O (2 at 1.95, 1 at 1.96 and 1 at 1.97 Å) [NiO₄ tetrahedron, angles 104 to 120°]", "Co": "6 O at 1.89 to 1.94 Å [CoO₆ octahedron, angles 83 to 98°]", "Cr": "6 O at 1.96 to 2.00 Å [CrO₆ octahedron, angles 82 to 100°]", "O1 and O2": "2 Co at 1.89 to 1.94 Å, 1 Ni at 1.95 Å and 1 Cr at 1.98 to 1.99 Å", "O3 and O4": "1 Co at 1.94 Å, 1 Ni at 1.96 to 1.97 Å and 2 Cr at 1.96 to 2.00 Å"}, "shortest_distances_of_other_pairs_Å": {"Co–Cr": 2.87, "Co–Co": 2.88, "Cr–Cr": 2.95, "Ni–Cr": 3.23, "Ni–Co": 3.3, "Ni–Ni": 3.55}, "lowest_mixture_of_other_formulas": [{"formula": "CoCr2O4", "space_group": "Fd-3m", "share_of_atoms": 0.4, "formation_energy_eV_per_atom": -2.13, "structure_is_from": "the Materials Project"}, {"formula": "NiO", "space_group": "Fm-3m", "share_of_atoms": 0.229, "formation_energy_eV_per_atom": -1.234, "structure_is_from": "the Materials Project"}, {"formula": "Co3O4", "space_group": "Fd-3m", "share_of_atoms": 0.2, "formation_energy_eV_per_atom": -1.309, "structure_is_from": "the Materials Project"}, {"formula": "NiCrO4", "space_group": "Cmcm", "share_of_atoms": 0.171, "formation_energy_eV_per_atom": -1.564, "structure_is_from": "the Materials Project"}], "energy_above_that_mixture_meV_per_atom": 49}, "structure": {"cell": {"a": 5.745, "c": 8.327}, "sites": [["Ni", "4a", 0.24, 0.2597, 0], ["Co", "4a", 0.0114, 0.7558, 0.1215], ["Cr", "4a", 0.2423, 0.5113, 0.3799], ["O", "4a", 0.0129, 0.2541, 0.3889], ["O", "4a", 0.0196, 0.7726, 0.3504], ["O", "4a", 0.2332, 0.4771, 0.6175], ["O", "4a", 0.2586, 0.5288, 0.1434]], "relaxed_in": "r²SCAN+U (U = 2.4 eV on Ni, 2.3 eV on Co and 1 eV on Cr)", "before_relaxation": {"source": "a calculated one from the Open Quantum Materials Database", "space_group": "P4_122", "cell": {"a": 5.819, "c": 8.183}, "sites": [["Ni", "4c", 0.2541, 0.2541, 0.375], ["Co", "4a", 0, 0.2393, 0], ["Cr", "4b", 0.5, 0.2386, 0], ["O", "8d", 0.015, 0.2407, 0.7645], ["O", "8d", 0.2395, 0.4681, 0.9928]]}}, "notes_on_the_results": {"notes": ["The crystal's relaxation began in space group P4_122 with 28 atoms in the primitive cell, and didn't keep that symmetry.", "Through its 4 O, Ni shares corners with 6 Co and 6 Cr. Through its 6 O, Co shares edges with 2 Co and 4 Cr, and corners with 6 Ni. Through its 6 O, Cr shares edges with 4 Co and 2 Cr, and corners with 6 Ni.", "Occupations of the d shells' natural orbitals, out of 1 for each spin, with U = 2.3 eV on Co and 1 eV on Cr and 2.4 eV on Ni: Ni, majority 1.00 × 2, 0.99 × 3 and minority 0.99 × 2, 0.98, 0.14, 0.13; Co, majority 1.00, 0.99 × 2, 0.34, 0.33 and minority 0.99 × 3, 0.32, 0.31; Cr, majority 0.98 × 3, 0.31 × 2 and minority 0.24 × 2, 0.09 × 2, 0.08.", "The electrons with a U may settle in several states, and this is the lowest that a search found in this cell. The orbitals with a U have less symmetry than the starting structure, and the atoms were free to follow.", "The band gap is indirect, from a point near k = (0.4, 0.4, 0) to M. At their nearest, the two edges' k-points lie 0.15 Å⁻¹ apart. Both edges of the gap belong to the majority spin. The least direct gap within one spin lies at a point near k = (0.5, 0.43, 0). Here k is in the reciprocal axes of the conventional cell."]}, "run_times": {"relaxation_and_ground_state": ["The learned potential PET-OMat, first guess at the structure, which DFT may not use (28 atoms): 15 s on 4 vCPUs (AMD EPYC).", "r²SCAN+U single point, 11 runs (28 atoms): from 12 s (36 k-points, light settings) to 55 s (36 k-points, spin-polarised) on 4 vCPUs (AMD EPYC), summing to 6.9 min.", "r²SCAN+U single point, 48 runs (spin-polarised): from 15 s (28 atoms, 36 k-points, light settings) to 3.4 min (56 atoms, 16 k-points, light settings) on 16 vCPUs, summing to 34 min.", "r²SCAN+U search for the lowest filling of the orbitals, 4 runs (28 atoms, 8 k-points, spin-polarised, light settings): 67 s to 31 min each on 4 vCPUs, summing to 52 min.", "r²SCAN+U relaxation, 5 runs (28 atoms, spin-polarised): from 42 s (36 k-points, 9 steps) to 2.1 min (150 k-points, 2 steps) on 16 vCPUs, summing to 6.3 min.", "r²SCAN+U single point with band energies, 3 runs (28 atoms, 150 k-points, spin-polarised): from 23 s (bands at 20 k-points) to 58 s (bands at 10 k-points) on 16 vCPUs, summing to 2.2 min.", "Together these used 15 vCPU-hours."]}}